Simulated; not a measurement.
{"formula": "Fe3GaN", "space_group": "R-3m", "property": "band gap", "method": {"name": "HSE06, without phonons or spin–orbit coupling", "program": "dft", "known_error": "In our tests HSE06 left no gap in two magnets that are measured to have one of about 1 eV or more."}, "notes": ["The calculation keeps the crystal's symmetry, so it could miss a gap that needs orbitals or charges to order, or atoms to pair.", "The remaining notes are on the crystal's structure and ground state.", "r²SCAN can give a metal moments that are too large, or that the real one lacks, and can choose the wrong order.", "r²SCAN puts the magnetic metals Cr, Fe and Co too low in energy beside many of their compounds, so this crystal's energy above the hull may be too high."], "caution": "The crystal's structure or ground state is in some doubt; see the notes after the results.", "structure": {"cell": {"a": 5.311, "c": 6.841}, "sites": [["Fe", "9d", 0.5, 0, 0.5], ["Ga", "3b", 0, 0, 0.5], ["N", "3a", 0, 0, 0]], "relaxed_in": "r²SCAN", "starting_structure": "a calculated one from the Materials Project"}, "values": {"band_gap_eV": 0.0}, "ground_state": {"method": "r²SCAN", "program": "dft", "energy_above_hull_meV_per_atom": 175, "band_gap_eV": 0.0, "magnetic_order": "antiferromagnetic"}, "notes_on_the_results": {"notes": ["The remaining notes are on the crystal's structure and ground state.", "The crystal's relaxation began in space group Pm-3m with 5 atoms in the primitive cell, and didn't keep that symmetry.", "Against the structure on which the magnetic orders were first compared, the lowest one's relaxation strains the crystal by up to 4.2%.", "The ground state's bands, in r²SCAN, touch or overlap only slightly, and that functional can close a real gap."]}, "run_times": {"this_property": ["HSE06 single point with band energies, 2 runs (10 atoms, 5×5×5 k-mesh, bands at 9 k-points, spin-polarised): 2.1 to 4.3 min each on 16 vCPUs.", "PBEsol+U single point, 2 runs (10 atoms, 3×3×3 k-mesh, spin-polarised): 8 s each on 4 vCPUs (Intel Xeon).", "PBEsol+U search for the lowest filling of the orbitals (10 atoms, 3×3×3 k-mesh, spin-polarised, light settings): 10 s on 4 vCPUs (Intel Xeon 6975P-C).", "Together these used 1.7 vCPU-hours."]}}